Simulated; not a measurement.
{"material": "amorphous Al₆₃La₃₇ oxide", "family": "amorphous high-κ oxides", "design": {"base": "Al", "second": "La", "second_percent": 37, "third": null, "third_percent": 0, "fourth": null, "fourth_percent": 0, "nitrogen": 0}, "nominal_atomic_percent": {"Al": 25.2, "La": 14.8, "O": 60.0}, "method": "One cell of this glass, which learned potentials quenched from the melt and DFT then relaxed. One cell's values scatter about the glass's. Springs kept the hot anions from pairing. So fast a quench leaves more disorder than a real glass has, and the composition may really crystallise or unmix. VASP then calculated the cells in r²SCAN+rVV10 at one k-point, without spin. A cell counts as relaxed if no force is over 0.15 eV/Å. A learned potential proposes how the ions follow a strain or a field, and directions in which it slides are pinned. That can leave one cell's modulus a fifth too high. The moduli are Voigt's averages, an upper bound. Neighbours are counted within 1.32 times the cation's usual distance to its three nearest anions, and their means are over the cations. The mean bond length averages each kind of bond's median. The formation energy is from the elements' crystals and molecules, whose runs had their own cutoff and k-meshes, with no correction. The electrons' responses are plain r²SCAN's. The spectrum is of independent electrons on a finer mesh, with the empty bands raised by HSE06's shift. Tauc's line is fitted where α is 30,000 to 200,000 per cm, and no gap is given where it ends well below the cells' lowest transitions. The index is at 633 nm, from ε∞ in a finite field, with that spectrum's dispersion.", "check_against_measurements": {"summary": "Against measurements on dense films and bulk glasses of oxides and oxynitrides, this method's mean error, and its root-mean-square error in a change, were: density 1% low and 5% (45 cases); Young's modulus 18% low and 21% (29 cases); index 1% high and 3% (34 cases); dielectric constant κ 3% low and 37% (76 cases); Tauc gap 13% low and 23% (31 cases, and 1 with no value). Over amorphous materials of all sorts, they were 1% high and 2% for 50 bond lengths, and 1% high and 13% for 53 coordination numbers. No formation energy or thermal conductivity was compared.", "properties": {"density": {"bar": "met", "least_change_taken_as_resolved": "12%"}, "Young's modulus": {"bar": "missed, with an error in a change of 21% (23% among films), against a bar of 11% and 64% for predicting no change", "least_change_taken_as_resolved": "26%"}, "refractive index": {"bar": "missed, with an error in a change of 4.1% among films, against a bar of 3.5% and 19% for predicting no change", "least_change_taken_as_resolved": "7%"}, "dielectric constant κ": {"bar": "missed, with an error in a change of 37% (45% among films), against a bar of 15% and 90% for predicting no change", "least_change_taken_as_resolved": "57%"}, "Tauc gap": {"bar": "missed, with an error in a change of 23%, against a bar of 9% and 39% for predicting no change", "least_change_taken_as_resolved": "26%"}, "mean bond length": {"bar": "missed, with an error in a change of 2.7% among films, against a bar of 2% and 22% for predicting no change", "least_change_taken_as_resolved": "4%"}, "mean coordination number": {"bar": "missed, with an error in a change of 13% (15% among films), against a bar of 10% and 69% for predicting no change", "least_change_taken_as_resolved": "17%"}}}, "atoms_in_the_cell": {"Al": 25, "La": 15, "O": 60}, "density_g_per_cm3": 4.606, "youngs_modulus_gpa": 102.097, "mean_coordination": 5.225, "mean_bond_length_angstrom": 2.161, "formation_energy_ev_per_atom": -3.461, "static_dielectric_constant": 14.991, "refractive_index": 1.839, "tauc_gap_ev": 5.95, "bulk_modulus_gpa": 88.32, "shear_modulus_gpa": 39.048, "electronic_dielectric_constant": 3.312, "hse06_gap_between_levels_at_gamma_ev": 5.077, "failures": [], "structure_from_the_learned_potential": {"cubic_cell_side_angstrom": 11.005, "positions_angstrom": {"Al": [[10.575, 3.034, 9.601], [9.224, 7.519, 7.006], [8.376, 4.722, 7.617], [9.871, 5.597, 0.228], [9.857, 8.182, 4.246], [1.671, 0.706, 9.595], [1.027, 6.271, 2.031], [9.202, 1.912, 1.281], [4.637, 3.382, 1.741], [4.274, 8.518, 9.743], [0.689, 1.665, 4.767], [6.952, 2.751, 3.133], [8.442, 0.15, 8.726], [10.459, 10.718, 3.265], [7.121, 5.35, 1.627], [9.714, 2.506, 6.927], [6.57, 2.822, 5.966], [7.778, 8.406, 2.496], [4.942, 9.208, 3.765], [1.488, 7.869, 4.374], [3.907, 8.473, 6.462], [3.852, 2.437, 10.097], [2.507, 4.426, 3.985], [1.809, 4.897, 10.299], [9.565, 9.896, 0.441]], "La": [[6.989, 3.185, 10.219], [5.279, 0.123, 8.136], [4.7, 5.324, 8.018], [9.758, 4.844, 3.814], [6.337, 6.369, 4.884], [1.997, 9.919, 1.66], [0.767, 8.054, 9.75], [7.442, 7.618, 9.918], [3.777, 1.032, 4.649], [0.792, 5.487, 6.818], [7.849, 10.715, 5.212], [0.4, 10.111, 6.721], [1.273, 2.637, 1.696], [4.177, 6.697, 1.377], [6.095, 10.925, 0.942]], "O": [[10.31, 6.222, 1.8], [0.116, 4.375, 10.667], [9.365, 8.836, 5.826], [1.136, 10.215, 8.876], [7.355, 4.505, 3.167], [7.405, 10.581, 7.396], [0.95, 2.206, 9.07], [5.681, 4.582, 0.968], [9.364, 2.279, 10.581], [4.947, 6.888, 9.911], [10.125, 0.545, 4.824], [8.005, 3.077, 6.979], [2.12, 5.582, 8.739], [9.735, 6.838, 10.06], [4.735, 7.503, 3.552], [4.092, 10.399, 2.783], [5.915, 4.436, 5.991], [0.051, 9.028, 0.728], [9.046, 5.79, 6.383], [5.224, 2.474, 3.147], [9.813, 0.292, 1.571], [9.113, 9.504, 3.272], [10.761, 3.048, 5.604], [3.581, 4.529, 2.572], [9.26, 9.976, 9.72], [0.447, 9.252, 3.912], [2.276, 8.345, 5.828], [4.793, 2.04, 0.55], [7.524, 2.108, 4.621], [1.765, 0.721, 5.834], [2.095, 7.453, 2.782], [7.986, 9.232, 0.911], [9.955, 3.896, 8.165], [0.048, 6.846, 4.655], [2.577, 5.212, 5.508], [10.902, 7.596, 7.579], [0.959, 0.742, 3.112], [3.4, 0.948, 9.33], [5.398, 1.558, 6.232], [7.16, 5.096, 8.772], [2.134, 2.705, 4.101], [7.485, 1.958, 1.648], [9.679, 0.953, 7.679], [7.083, 0.885, 9.702], [8.314, 4.875, 0.477], [6.765, 7.047, 1.672], [1.055, 4.828, 3.042], [10.065, 2.994, 2.333], [7.721, 7.704, 7.782], [4.728, 9.733, 5.458], [1.851, 6.176, 0.485], [1.633, 0.773, 0.363], [4.879, 7.032, 6.487], [3.875, 9.045, 8.122], [6.587, 9.541, 3.27], [4.969, 3.18, 8.989], [8.437, 7.166, 3.731], [3.069, 8.608, 0.006], [2.834, 3.629, 10.896], [5.617, 9.565, 10.186]]}}, "structure_relaxed_by_dft": {"cubic_cell_side_angstrom": 11.026, "positions_angstrom": {"Al": [[10.59, 3.031, 9.624], [9.257, 7.523, 7.024], [8.399, 4.722, 7.626], [9.887, 5.599, 0.231], [9.878, 8.193, 4.263], [1.695, 0.691, 9.624], [1.011, 6.289, 2.027], [9.203, 1.909, 1.288], [4.632, 3.4, 1.733], [4.297, 8.551, 9.773], [0.685, 1.672, 4.756], [6.954, 2.751, 3.137], [8.461, 0.148, 8.736], [10.473, 10.731, 3.269], [7.135, 5.365, 1.63], [9.734, 2.501, 6.922], [6.582, 2.826, 5.981], [7.788, 8.423, 2.518], [4.951, 9.251, 3.768], [1.494, 7.871, 4.388], [3.921, 8.506, 6.472], [3.856, 2.458, 10.116], [2.494, 4.431, 3.97], [1.809, 4.897, 10.326], [9.581, 9.912, 0.45]], "La": [[6.991, 3.202, 10.237], [5.299, 0.124, 8.154], [4.741, 5.361, 8.044], [9.78, 4.849, 3.82], [6.306, 6.371, 4.844], [2.001, 9.912, 1.693], [0.776, 8.069, 9.777], [7.48, 7.639, 9.95], [3.783, 1.06, 4.67], [0.792, 5.483, 6.843], [7.885, 10.737, 5.232], [0.419, 10.125, 6.725], [1.24, 2.603, 1.669], [4.165, 6.699, 1.36], [6.085, 10.955, 0.965]], "O": [[10.313, 6.232, 1.807], [0.109, 4.381, 10.685], [9.393, 8.845, 5.848], [1.143, 10.233, 8.89], [7.376, 4.502, 3.163], [7.428, 10.59, 7.408], [0.964, 2.204, 9.148], [5.692, 4.595, 0.974], [9.38, 2.285, 10.613], [4.967, 6.917, 9.933], [10.15, 0.557, 4.826], [8.027, 3.078, 6.978], [2.137, 5.573, 8.76], [9.769, 6.85, 10.084], [4.712, 7.553, 3.53], [4.119, 10.448, 2.772], [5.944, 4.448, 5.995], [0.048, 9.045, 0.735], [9.094, 5.791, 6.406], [5.22, 2.486, 3.14], [9.824, 0.291, 1.576], [9.132, 9.516, 3.287], [10.787, 3.061, 5.604], [3.605, 4.563, 2.588], [9.265, 10.002, 9.752], [0.446, 9.262, 3.929], [2.287, 8.375, 5.837], [4.813, 2.054, 0.54], [7.513, 2.098, 4.626], [1.764, 0.736, 5.834], [2.08, 7.466, 2.781], [8.012, 9.23, 0.928], [9.976, 3.878, 8.18], [0.047, 6.853, 4.664], [2.545, 5.214, 5.499], [10.94, 7.612, 7.6], [0.957, 0.724, 3.112], [3.416, 0.971, 9.332], [5.408, 1.563, 6.254], [7.184, 5.09, 8.788], [2.125, 2.703, 4.064], [7.486, 1.95, 1.649], [9.701, 0.949, 7.689], [7.103, 0.905, 9.689], [8.319, 4.898, 0.467], [6.767, 7.059, 1.713], [1.053, 4.833, 3.018], [10.065, 2.986, 2.351], [7.76, 7.712, 7.816], [4.724, 9.773, 5.46], [1.83, 6.194, 0.475], [1.69, 0.739, 0.374], [4.905, 7.071, 6.477], [3.9, 9.067, 8.141], [6.608, 9.564, 3.303], [4.965, 3.228, 9.014], [8.445, 7.182, 3.762], [3.089, 8.632, 0.017], [2.846, 3.642, 10.956], [5.635, 9.601, 10.228]]}}, "run_times": ["melt and quench on the learned potential PET-MAD-S 1.6 (with VASP's single points, to correct its pressure), 6 runs (100 atoms): 4,044 to 7,472 s each on 4 vCPUs (AMD EPYC, Intel Xeon).", "r²SCAN+rVV10 relaxation in VASP, 6 runs (100 atoms): 426 to 933 s each on 16 vCPUs (AMD EPYC).", "r²SCAN response to a field in VASP, 4 runs (100 atoms): 1,415 to 2,165 s each on 16 vCPUs (AMD EPYC, Intel Xeon).", "r²SCAN+rVV10 force constants in VASP, 4 runs (100 atoms): 587 to 1,072 s each on 16 vCPUs (AMD EPYC, Intel Xeon).", "r²SCAN+rVV10 elastic constants in VASP, 6 runs (100 atoms): 1,031 to 2,334 s each on 16 vCPUs (AMD EPYC, Intel Xeon).", "HSE06 levels in VASP, 4 runs (100 atoms): 151 to 404 s each on 16 vCPUs (AMD EPYC, Intel Xeon).", "r²SCAN optical spectrum in VASP, 4 runs (100 atoms): 725 to 1,015 s each on 16 vCPUs (AMD EPYC).", "a step, with no result: 4,207 s on 16 vCPUs (AMD EPYC)."]}